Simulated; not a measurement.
{"formula": "WO3", "space_group": "P-1", "property": "point defect", "of": {"defect": "Co on W's site", "site": ["W", "2i", 0.2514, 0.5292, 0.7192]}, "method": {"name": "HSE06 supercell at one k-point, with the atoms held where r²SCAN left them after a search in PBEsol, and corrected for its size", "program": "VASP 6.6.1, with our DFT code for the band gap and the permittivities, and pydefect 0.10.1 for the correction", "known_error": "Twelve levels of V to Ni in five semiconductors, none an oxide or halide, lay 0.2 eV too near the valence band on average and up to 0.75."}, "notes": ["The remaining notes are on the crystal's structure and ground state.", "The gap in r²SCAN is typically 20 to 30% too narrow, by our tests."], "caution": "Some of these results are doubtful; see the notes after them.", "structure": {"cell": {"a": 7.361, "b": 7.525, "c": 7.734, "alpha": 89.02, "beta": 89.31, "gamma": 89.33}, "sites": [["W", "2i", 0.2429, 0.022, 0.284], ["W", "2i", 0.2488, 0.5244, 0.2167], ["W", "2i", 0.2514, 0.5292, 0.7192], ["W", "2i", 0.257, 0.0267, 0.7815], ["O", "2i", -0.0001, 0.9667, 0.2828], ["O", "2i", 0.0019, 0.4663, 0.7805], ["O", "2i", 0.2178, 0.5351, 0.4947], ["O", "2i", 0.2154, 0.0342, 1.0052], ["O", "2i", 0.2169, 0.2586, 0.276], ["O", "2i", 0.214, 0.7588, 0.7693], ["O", "2i", 0.2855, 0.7589, 0.2246], ["O", "2i", 0.2835, 0.2585, 0.731], ["O", "2i", 0.2823, 0.488, 0.9947], ["O", "2i", 0.2843, 0.9871, 0.5054], ["O", "2i", 0.4979, 0.4655, 0.282], ["O", "2i", 0.4996, 0.0331, 0.2153]], "relaxed_in": "r²SCAN", "starting_structure": "a measured one from the Crystallography Open Database"}, "values": {"stable_charges": null, "transition_levels": null}, "ground_state": {"method": "r²SCAN", "program": "our DFT code", "energy_above_hull_meV_per_atom": 0, "magnetic_order": "none"}, "notes_on_the_results": {"notes": ["Charges from +3 to −3 were calculated, in a supercell of 64 atoms whose images lie 10.5 Å apart. There, at one mean-value k-point, away from Γ, VASP relaxed 33 defect structures with PBEsol, and then, with r²SCAN, the best at each charge that the defect held. A relaxation stops, often at its first step in the second functional, once it is predicted to gain under 4 meV more in the first or 8 meV in the second, and that gain is counted. One that runs out of steps may have up to 50 meV left. The size correction (after Kumagai and Oba) uses a static permittivity of 11 to 79 by axis. Of three sites it is on the one that is lowest at a charge of −3, by 0.00 and 0.07 eV in PBEsol. Its other charges were started only there, and on another site its levels may differ. Of the four sites that W has, only three were calculated.", "VASP then ran HSE06 on six of the defect's structures and on the perfect cell, with the atoms held. Those are the states that were stable in r²SCAN or might become so, and the hybrid hasn't tested any other charge. The valence-band top is the perfect cell's highest level, moved by r²SCAN's step from its k-point to the true top, and the gap of 3.0 eV is HSE06's by our DFT code. These values leave out spin–orbit coupling, which narrows the ground state's gap by 0.05 eV.", "Its levels in HSE06 aren't settled, since not every run finished soundly.", "Counting from the valence-band top, the study from r²SCAN's energies, in the same gap, has (+2/0) at 1.11 eV; (0/−2) at 1.62 eV; (−2/−3) at 1.66 eV. Not all of that study's levels are settled.", "These further numbers aren't settled. By HSE06's own states, at +2, 0, −1, −2 and −3, (+2/0) lies 0.86 eV above the valence-band top, and (0/−3) lies 1.22 eV below the conduction-band bottom."]}, "run_times": {"this_property": ["Our DFT code, r²SCAN single point (32 atoms, 3×3×3 k-mesh): 17 s on 4 vCPUs (Intel Xeon 6975P-C).", "Our DFT code, HSE06 single point (32 atoms, 3×3×3 k-mesh): 2.1 min on 32 vCPUs (AMD EPYC).", "Our DFT code, r²SCAN single point with band energies (32 atoms, 48 k-points, bands at 4 k-points): 31 s on 16 vCPUs (Intel Xeon).", "Our DFT code, r²SCAN DFPT Γ-point phonons, permittivity and Born charges with their ground state (32 atoms, 36 k-points, further k-points of its own for the field's response): 4.0 min on 16 vCPUs (AMD EPYC).", "pydefect, finite-size charge corrections, 43 runs: 2 to 3 s each on 4 vCPUs, summing to 98 s.", "Its runs, timed or not, include those on the perfect crystal, and the semilocal search for the defect's structures."]}}